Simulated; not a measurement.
{"title": "HBr breaking the Si–O back bond of (*O)₂SiF₂, on α-quartz SiO₂(0001) with 9.7 geminal silanols per nm²", "sort": "cleavage of a back bond", "process": "chemical etching, by neutral molecules or atoms in a vacuum, with no ions, light or solvent", "equation": "(*O)₂SiF₂ + HBr(g) → (*O)SiBrF₂ + *OH", "notation": "A star marks an atom that is bound to the rest of the solid, a dot a dangling bond, and (g) one molecule or atom in the gas.", "surface": "α-quartz SiO₂(0001) with 9.7 geminal silanols per nm². On the reacting Si atom, F and F took the place of OH and OH.", "molecules": ["HBr, hydrogen bromide"], "series": [{"series": "A molecule breaks one of a surface atom's bonds (the proton's relay: none; the surface: α-quartz SiO₂(0001) with 9.7 geminal silanols per nm²; the site: 1; the bond: to *O (a back bond); the atom's end groups: F₂; the atom's bonds to the solid: 2)", "what_changes": "the etchant", "here": "HBr"}, {"series": "A molecule breaks one of a surface atom's bonds (the etchant: HBr; the proton's relay: none; the surface: α-quartz SiO₂(0001) with 9.7 geminal silanols per nm²; the site: 1; the atom's end groups at first: F₂; the kind of bond: one to the solid; the earlier steps' gas: HF)", "what_changes": "the number of earlier steps on that atom", "here": "0, (*O)₂SiF₂, bond to *O (a back bond)"}], "method": {"slab": "The slab was cut from the bulk crystal, with five planes of Si. Its lowest layers are held at the bulk's places, and their cut bonds are capped with OH. Its top was annealed with the learned potential PET-MAD-S 1.6, and r²SCAN+rVV10 then chose among several forms. For this record DFT relaxed all but the 56 held atoms of the slab's 145 (Si₃₅H₂₆O₈₂F₂), in a periodic cell of 12.88 by 12.88 Å at 120° (1.44 nm²) that is 25 Å high. The cell's sides and the held atoms' places were set beforehand, with our DFT code, another plane-wave PAW code.", "dft": "Plane-wave PAW DFT in VASP 6.6.1, with a cutoff of 500 eV, the Γ point alone, Gaussian smearing of 0.01 eV and a dipole correction. Each gas is one molecule in a box, at the same cutoff. The PAW datasets are VASP's Br_GW, F_GW_new, H_GW, O_GW_new and Si, whose projectors are applied in real space on slabs. Structures were converged on r²SCAN+rVV10's own forces, to 0.03 eV/Å unless a doubt says otherwise, by our optimiser, in which a learned potential only chooses the next point. Each energy is then a single point from a fresh start, with its total moment held at a whole number. Where a closed shell on a slab had orbitals that polarise easily, or a narrow gap, a start with opposed moments was tried too, and a triplet if that won, if the gap was narrow or, in r²SCAN+rVV10, if one atom had filled and empty levels close together. A molecule with a small gap was tried at other total moments. Other methods began from r²SCAN+rVV10's moments, and on a slab kept an open shell's total. The lowest state is given, and that search can miss a lower one. The values in HSE06-D3(BJ), rev-vdW-DF2 and RPBE are such single points on r²SCAN+rVV10's structures, and not those methods' own minima or saddles. RPBE has no dispersion term, so can put a state that dispersion binds, as it does a large adsorbed molecule, far too high. Short launches in RPBE start each run, seed its spins, and print the charges of r²SCAN+rVV10's orbitals, which they then hold still. Their energies and forces, of which VASP can warn, aren't used. HSE06's exact exchange is on VASP's coarser grid (PRECFOCK = Fast), which by an estimate puts about 1% of such cases off by 0.02 to 0.05 eV, or over 10% of a small value.", "search": "Paths were searched with the potential PET-MAD (PET-MAD-S 1.6, learned from r²SCAN without spin), with D3(BJ) added. From 2 choices of reacting atoms it relaxed 158 poses with the bonds half made, tried to climb from 11 of them to saddles, and drove the bonds from 16 other starts, and found 23 paths, repeats included. 5 of the lowest paths were then tried in DFT. The record gives one that runs downhill from the gas if there is one, and otherwise the lowest, preferring those without side reactions. Each saddle has a negative curvature in DFT, and was followed down on both sides. A lower path, or another reaction altogether, may exist. Any barrier between the gas and the path's start wasn't searched for in DFT. Beside those counts, a second search from 27 new starts, with another learned potential, offered DFT two further paths. The path that is given came from it. The lowest product was also sought by a second search, from new starts.", "clusters": "A value “on a cluster” is the slab's in HSE06-D3(BJ), plus the named method's less HSE06-D3(BJ)'s on H5BrF2O2Si2, which is cut from each structure around the reacting atoms, with H on its 4 cut bonds. A gas is its own cluster. Those runs are PySCF's, all-electron and scalar-relativistic (X2C), with density fitting and no counterpoise correction. The functionals are in x2c-TZVPPall with added diffuse functions, and the VV10 and rVV10 terms are evaluated on densities that were converged without them. CCSD(T) is on restricted Hartree–Fock orbitals in x2c-TZVPPall, with a frozen core, and without the empty natural orbitals that MP2 and HSE06 hardly fill. MP2 adds those orbitals and the step to x2c-QZVPPall with diffuse functions, without extrapolating. Whatever the cluster leaves out, such as most of a molecule's binding by dispersion, stays the hybrid's. As a test of the cut, the change from r²SCAN+rVV10 to HSE06-D3(BJ) in the barrier differs by 0.03 eV between cluster and slab, or 2% of that value. In six steps of deposition, ωB97M-V's values on a cluster lay a mean 0.07 eV (6%) from its values on the whole slab in our DFT code, mostly binding more, and 0.19 eV (25%) for one adsorption.", "zero_point_terms": "They are harmonic, from the vibrations of 8 atoms at and around the reacting bonds, with all the others held. DFT's are from central differences of 0.03 Å, which soften the turning of an X–H, so that a free H₂'s or HF's reads up to about 200i cm⁻¹. "}, "known_errors": ["Where 17 saddles from the same search were set against experiments, mostly for small molecules on silicon and metals, r²SCAN+rVV10's energy from the gas was off by 0.38 eV on average (70% of their mean size), and too low in 16. Against seven measured activation energies of eliminations from silanes, halodisilanes and germanes in the gas, r²SCAN+rVV10 with zero-point terms was off by 0.18 eV on average (8%), and missed our mark on the changes between like reactions (0.28 eV off, or about 100% of their mean size). On those molecules ωB97M-V (7%) and CCSD(T) (5%) met our marks. The highest step of one atom's removal didn't predict the measured activation energies of eight whole etches of Si and SiO₂, and missed our mark. Three of those, all by halogens or their atoms, had a stage for which no path to a stable product was found, and the other five were off by 0.8 eV on average (about 80%). These checks, and any counts of repeated searches, are from calculations in our DFT code, another code. The quickest 26 of 28 steps that were searched afresh in both codes had the same sort of outcome, though in one a search found only a part of the path. Their r²SCAN+rVV10 barriers and other energies differed by a mean 0.018 eV (under 2%), and by at most 0.05 eV but for two reaction energies (0.13 and 0.28 eV), whose searches probably found different products. The other 2 weren't compared.", "In a random 44 steps with a whole barrier, a harder search from another seed moved that by a mean 0.04 eV (3%), and lowered no highest saddle by over 0.05 eV, but in two it found only a barrier 0.3 or 0.5 eV (5 or 48%) higher. Of eight with a partial or stray path, it lowered one by 1.05 eV (75% of those barriers' mean). Of 11 with no barrier, it gave a saddle in one. ", "Energies are electronic ones, extrapolated to no smearing, with no zero-point, thermal or entropy terms and no spin–orbit coupling. They hold for this slab and coverage, and the slab's size wasn't varied for this case."], "reacting_bonds": {"mechanism_searched": "The reacting Si atom gains Br, and the O atom from which it parts gains H.", "site_and_mechanism": "directly", "bonds_to_form": ["Si85–Br146", "O78–H147"], "bonds_to_break": ["Br146–H147", "Si85–O78"]}, "outcome": "One saddle was found on the path.", "values": [{"quantity": "barrier", "definition": "The energy of the saddle less that of the adsorbed complex. The path itself starts 0.32 eV above the latter, and no barrier between those two was calculated.", "eV": {"r²SCAN+rVV10": 1.79, "CCSD(T) on a cluster": 1.95, "HSE06-D3(BJ)": 1.77, "rev-vdW-DF2": 1.73, "RPBE": 1.92, "ωB97M-V on a cluster": 1.81}, "agreement": "The slab's 3 methods with dispersion span 0.06 eV, or 3% of r²SCAN+rVV10's value.", "zero_point_term_to_add_eV": {"r²SCAN+rVV10": 0.08}}, {"quantity": "saddle's energy from the gas", "definition": "The energy of the saddle less that of the reactants apart. It's negative where the saddle lies below the gas's level.", "eV": {"r²SCAN+rVV10": 1.27, "CCSD(T) on a cluster": 1.44, "HSE06-D3(BJ)": 1.24, "rev-vdW-DF2": 1.24, "RPBE": 1.79, "ωB97M-V on a cluster": 1.3}, "agreement": "The slab's 3 methods with dispersion agree on the sign, and span 0.03 eV, or 2% of r²SCAN+rVV10's value. RPBE, without dispersion, has the same sign as r²SCAN+rVV10.", "zero_point_term_to_add_eV": {"r²SCAN+rVV10": 0.13}}, {"quantity": "reverse barrier", "definition": "The energy of the saddle less that of the path's end.", "eV": {"r²SCAN+rVV10": 0.6, "CCSD(T) on a cluster": 0.64, "HSE06-D3(BJ)": 0.58, "rev-vdW-DF2": 0.56, "RPBE": 0.59, "ωB97M-V on a cluster": 0.57}, "agreement": "The slab's 3 methods with dispersion span 0.04 eV, or 7% of r²SCAN+rVV10's value.", "zero_point_term_to_add_eV": {"r²SCAN+rVV10": 0.0}}, {"quantity": "adsorption energy", "definition": "The energy of the adsorbed complex less that of the reactants apart. It's negative where the gas binds, before it reacts. Only places near the reacting sites were searched.", "eV": {"r²SCAN+rVV10": -0.53, "CCSD(T) on a cluster": -0.51, "HSE06-D3(BJ)": -0.52, "rev-vdW-DF2": -0.49, "RPBE": -0.13, "ωB97M-V on a cluster": -0.51}, "agreement": "The slab's 3 methods with dispersion agree on the sign, and span 0.04 eV, or 8% of r²SCAN+rVV10's value. RPBE, without dispersion, has the same sign as r²SCAN+rVV10.", "zero_point_term_to_add_eV": {"r²SCAN+rVV10": 0.05}}, {"quantity": "reaction energy", "definition": "The energy of the path's end less that of the reactants apart. It's negative where the step releases energy. The product is the minimum in which this path ends, and may not be the lowest.", "eV": {"r²SCAN+rVV10": 0.66, "CCSD(T) on a cluster": 0.8, "HSE06-D3(BJ)": 0.67, "rev-vdW-DF2": 0.68, "RPBE": 1.21, "ωB97M-V on a cluster": 0.73}, "agreement": "The slab's 3 methods with dispersion agree on the sign, and span 0.02 eV, or 3% of r²SCAN+rVV10's value. RPBE, without dispersion, has the same sign as r²SCAN+rVV10.", "zero_point_term_to_add_eV": {"r²SCAN+rVV10": 0.13}}, {"quantity": "reaction energy to the lowest product found", "definition": "The same equation's energy, to the lowest product of a separate search over sites and conformers, which a learned potential proposed and DFT relaxed. No path to that product was calculated. This case's series take this value. Its route or site: directly. In it O77 is bonded to H147 and Si70; Si85 is bonded to F144, O78, F145 and Br146; Br146 is bonded to Si85; H147 is bonded to O77.", "eV": {"r²SCAN+rVV10": 0.27, "HSE06-D3(BJ)": 0.31, "rev-vdW-DF2": 0.34, "RPBE": 0.75}, "agreement": "The slab's 3 methods with dispersion agree on the sign, and span 0.07 eV, or 26% of r²SCAN+rVV10's value. RPBE, without dispersion, has the same sign as r²SCAN+rVV10."}], "rate_constants": {"about": "log₁₀ of rates in s⁻¹ over one saddle at one site, by harmonic transition-state theory. Each takes its method's energies, and r²SCAN+rVV10's quantum vibrations of the atoms that the zero-point terms cover, with those under 50 cm⁻¹ raised to that. The spread is that of the methods with dispersion. It isn't the whole error, since tunnelling, other paths, anharmonic motion and the other atoms' entropy are left out. None is given where a barrier is too low for the theory, or from a molecule that the method binds by under 3kT. They haven't been checked against measurements, and aren't rates of growth or etching.", "tables": [{"of": "From the gas over the saddle. It's for a free site and an ideal gas at 1 Torr, and holds while adsorbed molecules mostly desorb again. None is given where they would mostly fill the site.", "rates": [{"celsius": 25, "log10_per_second": {"r²SCAN+rVV10": -21.9, "CCSD(T) on a cluster": -24.9, "HSE06-D3(BJ)": -21.5, "rev-vdW-DF2": -21.5, "RPBE": -30.8, "ωB97M-V on a cluster": -22.5}, "spread_in_decades": 3.4}, {"celsius": 250, "log10_per_second": {"r²SCAN+rVV10": -11.8, "CCSD(T) on a cluster": -13.5, "HSE06-D3(BJ)": -11.6, "rev-vdW-DF2": -11.6, "RPBE": -16.9, "ωB97M-V on a cluster": -12.2}, "spread_in_decades": 1.9}, {"celsius": 600, "log10_per_second": {"r²SCAN+rVV10": -6.4, "CCSD(T) on a cluster": -7.4, "HSE06-D3(BJ)": -6.2, "rev-vdW-DF2": -6.2, "RPBE": -9.4, "ωB97M-V on a cluster": -6.6}, "spread_in_decades": 1.2}]}, {"of": "From the adsorbed complex over the saddle. The molecule can desorb instead, so this doesn't rank gases by how readily they react.", "rates": [{"celsius": 25, "log10_per_second": {"r²SCAN+rVV10": -20.1, "CCSD(T) on a cluster": -22.7, "HSE06-D3(BJ)": -19.6, "rev-vdW-DF2": -19.1, "RPBE": null, "ωB97M-V on a cluster": -20.4}, "spread_in_decades": 3.6}, {"celsius": 250, "log10_per_second": {"r²SCAN+rVV10": -6.5, "CCSD(T) on a cluster": -8.0, "HSE06-D3(BJ)": -6.2, "rev-vdW-DF2": -5.9, "RPBE": null, "ωB97M-V on a cluster": -6.7}, "spread_in_decades": 2.1}, {"celsius": 600, "log10_per_second": {"r²SCAN+rVV10": 0.7, "CCSD(T) on a cluster": -0.2, "HSE06-D3(BJ)": 0.9, "rev-vdW-DF2": 1.1, "RPBE": null, "ωB97M-V on a cluster": 0.6}, "spread_in_decades": 1.3}]}, {"of": "Backwards from the path's end over the saddle.", "rates": [{"celsius": 25, "log10_per_second": {"r²SCAN+rVV10": 1.8, "CCSD(T) on a cluster": 1.2, "HSE06-D3(BJ)": 2.3, "rev-vdW-DF2": 2.5, "RPBE": 2.1, "ωB97M-V on a cluster": 2.3}, "spread_in_decades": 1.3}, {"celsius": 250, "log10_per_second": {"r²SCAN+rVV10": 6.2, "CCSD(T) on a cluster": 5.8, "HSE06-D3(BJ)": 6.4, "rev-vdW-DF2": 6.6, "RPBE": 6.3, "ωB97M-V on a cluster": 6.4}, "spread_in_decades": 0.8}, {"celsius": 600, "log10_per_second": {"r²SCAN+rVV10": 8.4, "CCSD(T) on a cluster": 8.2, "HSE06-D3(BJ)": 8.6, "rev-vdW-DF2": 8.7, "RPBE": 8.5, "ωB97M-V on a cluster": 8.6}, "spread_in_decades": 0.5}]}]}, "states": {"about": "All of these are r²SCAN+rVV10's, unless a key names another method. An atom's number is its place in the cell, and a bonded neighbour is any atom within about 1.3 times the sum of the covalent radii, which at a saddle can be a mere contact. Energies count from the surface before the step, with any arriving gas far away. An imaginary wavenumber is from DFT's curvature along a direction that the optimiser's model gave, so its size is roughly a lower limit. Stiff vibrations are the harmonic ones above 1300 cm⁻¹, of the atoms around the reacting bonds alone. A slab's gap and edges are those of the whole thin slab at its k-points, surface states and underside included, so they aren't the material's own. Where a molecule has no bound empty level, its LUMO is a state of its box. The dipole is the whole cell's, and is positive where its positive end is on top. Bader's charges are from VASP's smooth valence density, in basins that critic2 found, and in tests lay up to 0.23 e from those of our DFT code (about 6% of Si's, and 10% of H's). ", "in_order": [{"state": "the surface before the step", "is": "a minimum", "lengths_Å": {"Si85–O78": 1.6}, "bonded_neighbours_Å": {"O78": "Si85 1.60, Si66 1.63", "Si85": "F145 1.58, F144 1.58, O77 1.60, O78 1.60"}, "bader_charges_e": {"O78": -1.63, "Si85": 3.27}, "gap_eV": {"r²SCAN+rVV10": 6.22, "HSE06-D3(BJ)": 7.41}, "band_edges_from_the_vacuum_eV": {"r²SCAN+rVV10": {"highest_filled": -8.17, "lowest_empty": -1.95}, "HSE06-D3(BJ)": {"highest_filled": -9.11, "lowest_empty": -1.7}}, "dipole_e_Å": -0.09, "angles_deg": {"Si85–O78–Si66": 138}}, {"state": "the arriving gas", "is": "a molecule of HBr", "lengths_Å": {"Br146–H147": 1.42}, "stiff_vibrations_per_cm": [2650], "bonded_neighbours_Å": {"Br146": "H147 1.42", "H147": "Br146 1.42"}, "bader_charges_e": {"Br146": -0.13, "H147": 0.13}, "homo_lumo_gap_eV": {"r²SCAN+rVV10": 6.77, "HSE06-D3(BJ)": 7.31}}, {"state": "the adsorbed complex", "is": "a minimum off the path, the lowest that was found with the gas whole, which may lie at another site", "energy_eV": -0.53, "lengths_Å": {"Br146–H147": 1.47, "H147–O125": 1.73, "Br146–H127": 2.44}, "stiff_vibrations_per_cm": [2112], "bonded_neighbours_Å": {"O125": "H131 0.97, Si91 1.63", "H127": "O121 0.97", "Br146": "H147 1.47", "H147": "Br146 1.47"}, "bader_charges_e": {"O125": -1.48, "H127": 0.66, "Br146": -0.28, "H147": 0.28, "sum over the atoms from the gas": 0.0}, "gap_eV": {"r²SCAN+rVV10": 5.83, "HSE06-D3(BJ)": 6.67}, "dipole_e_Å": -0.15}, {"state": "the path's start", "is": "a minimum", "energy_eV": -0.2, "lengths_Å": {"Si85–Br146": 3.96, "O78–H147": 3.75, "Br146–H147": 1.42, "Si85–O78": 1.6}}, {"state": "the saddle", "is": "a saddle", "energy_eV": 1.27, "lengths_Å": {"Si85–Br146": 2.4, "O78–H147": 0.98, "Br146–H147": 2.25, "Si85–O78": 1.93}, "angles_deg": {"H147–Br146–Si85": 61, "O78–Si85–Br146": 80, "Br146–H147–O78": 115, "Si85–O78–H147": 104}, "stiff_vibrations_per_cm": [3421], "bonded_neighbours_Å": {"O78": "H147 0.98, Si66 1.71, Si85 1.93", "Si85": "F145 1.59, F144 1.59, O77 1.64, O78 1.93, Br146 2.40", "Br146": "Si85 2.40", "H147": "O78 0.98"}, "bader_charges_e": {"O78": -1.52, "Si85": 3.16, "Br146": -0.65, "H147": 0.67, "sum over the atoms from the gas": 0.02}, "gap_eV": {"r²SCAN+rVV10": 5.61, "HSE06-D3(BJ)": 6.49}, "dipole_e_Å": -0.28}, {"state": "the path's end", "is": "a minimum", "energy_eV": 0.66, "lengths_Å": {"Si85–Br146": 2.19, "O78–H147": 0.97, "Br146–H147": 2.93, "Si85–O78": 3.26}, "stiff_vibrations_per_cm": [3713], "bonded_neighbours_Å": {"O78": "H147 0.97, Si66 1.63", "Si85": "F145 1.57, F144 1.58, O77 1.63, Br146 2.19", "Br146": "Si85 2.19", "H147": "O78 0.97"}, "bader_charges_e": {"O78": -1.49, "Si85": 3.15, "Br146": -0.66, "H147": 0.67, "sum over the atoms from the gas": 0.01}, "gap_eV": {"r²SCAN+rVV10": 6.09, "HSE06-D3(BJ)": 7.05}, "dipole_e_Å": -0.18}]}, "structures": {"about": "Positions in Å of the reacting groups and the atoms that hold them, with the vacuum along +z. The minima and saddles are r²SCAN+rVV10's. The slab is periodic in its plane, so two bonded atoms may be printed a cell apart.", "the path's start": "Si66 4.19 1.01 12.46; O77 1.49 -1.01 13.03; O78 3.77 0.08 13.73; Si85 2.49 -0.73 14.24; F144 1.74 0.11 15.35; F145 3.02 -2.04 14.94; Br146 4.36 0.51 17.51; H147 3.32 1.42 17.20", "the saddle": "Si66 4.12 0.89 12.49; O77 1.53 -1.09 13.14; O78 3.64 -0.13 13.78; Si85 2.04 -0.74 14.66; F144 1.35 0.65 15.00; F145 1.27 -1.85 15.49; Br146 3.57 -0.73 16.52; H147 4.34 -0.20 14.47", "the path's end": "Si66 4.18 0.94 12.42; O77 1.28 -1.20 13.61; O78 3.92 -0.14 13.60; Si85 1.28 -1.13 15.24; F144 1.09 0.39 15.65; F145 0.23 -1.98 16.02; Br146 3.15 -1.81 16.15; H147 3.29 -0.84 13.39"}, "run_times": ["search for the lowest product with the learned potential PET-MAD and D3(BJ) (147 atoms): 693 s on 16 vCPUs (AMD EPYC).", "search for the step's paths with the learned potential PET-MAD and D3(BJ) (147 atoms): 5,086 s on 16 vCPUs (AMD EPYC).", "starts for a second search with the learned potential PET-MAD and D3(BJ) (147 atoms): 357 s on 8 vCPUs (Intel Xeon).", "searches for saddles and their ends with a learned potential, and not DFT (147 atoms): 52 s on one shared H100.", "single points on a second search's paths with the learned potential PET-MAD and D3(BJ) (147 atoms): 180 s on 4 vCPUs (AMD EPYC).", "first guesses at the step's saddles with the learned potential PET-MAD and D3(BJ) (147 atoms): 824 s on 16 vCPUs (AMD EPYC).", "relaxations with a learned potential, and not DFT (147 atoms): 42 s on one shared H100.", "checks of the proposed structures with the learned potential PET-MAD and D3(BJ) (147 atoms): 35 s on 8 vCPUs (AMD EPYC).", "single points of a molecule or a capped cluster in HSE06-D3(BJ), ωB97M-V, r²SCAN+rVV10, in a triple-zeta basis, in PySCF, 5 runs (2 to 12 atoms): 10 to 91 s each on 8 vCPUs (AMD EPYC).", "CCSD(T) of a molecule or a capped cluster in a triple-zeta basis, with MP2 in a quadruple-zeta one, in PySCF, 2 runs (2 to 10 atoms): 9 to 108 s each on 8 vCPUs (AMD EPYC).", "CCSD(T) of a molecule or a capped cluster in a triple-zeta basis, with MP2 in a quadruple-zeta one, in PySCF, 3 runs (12 atoms): 331 to 399 s each on 16 vCPUs (AMD EPYC)."]}